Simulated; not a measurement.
{"material": "amorphous B₀.₈Y₀.₂O₁.₅ on 4H-SiC", "family": "amorphous insulators on GaN and silicon carbide", "design": {"channel": "4H-SiC", "host": "B", "guest": "Y", "share": 0.2, "nitrogen": 0}, "what": "one cell of amorphous B₀.₈Y₀.₂O₁.₅", "formula": "Y10B40O75", "method": "Quenched from the melt with the learned potential PET-MAD, which also gave the vibrations, and relaxed with its cell in r²SCAN (our DFT code). The gap with vibrations is from one snapshot, so its difference from the gap at rest is noisy. A gap is at Γ. It passes over one filled level for every 20 anions, and up to as many empty ones that are spread over fewer than ten atoms. The optical permittivity is from r²SCAN in VASP.", "check_against_measurements": {"summary": "Barriers for holes were compared with 18 photoemission values from three groups, mostly of simple oxides on GaN. A change of insulator within one group's values was 0.63 eV off, against 1.03 eV for predicting no change, but among the metal oxides alone it was hardly better than predicting no change. Barriers for electrons failed the same check (1.6 eV off, no better than no change), and oxynitrides, the interface's own dipole and the other properties are unchecked.", "properties": {"barrier for holes": {"bar": "missed, with an error in a change of 0.63 eV, where 0.5 was allowed and predicting no change gives 1.03", "least_change_taken_as_resolved": "0.65 eV"}}, "failed": {"barrier for electrons": "an error in a change of 1.63 eV, against a bar of 0.50 and 1.60 for predicting no change"}}, "known_limit": "Against 12 measured cases on GaN and SiC, ten of this method's conduction edges were within about 0.8 eV, as often high as low. MgO's was about 3 eV too low, and that of an oxide of Al and Ti 1.5 eV too high. So a change in the barrier for electrons between insulators was no better than predicting none.", "caveats": ["By our own rule, a cell is partly crystallised if its cations' strongest Bragg peak is over half a perfect crystal's. Glassy ones have 0.15 to 0.4 of it, and some lie between.", "The hybrid's gaps of these glasses can miss those of real films by about 2 eV either way. Silica's is 9.9 eV against a measured 8.9 (Afanas'ev and Stesmans, 2000), and MgO's barriers on GaN are 2.3 eV for holes and 0.1 for electrons, against a measured 1.2 and 2.8 (Supardan and colleagues, 2019)."], "quench_ps": 15.0, "partly_crystallised": false, "density_g_cm3": 2.668, "optical_permittivity_zz": 2.506, "gap_ev": {"r2scan": 5.389, "hse06": 6.514, "dielectric_dependent_pbe0": 8.759, "dielectric_dependent_pbe0_with_vibrations": 8.378}, "cations": {"B": {"anions_around": 3.175, "median_bond_angstrom": 1.384}, "Y": {"anions_around": 7.2, "median_bond_angstrom": 2.367}}, "largest_force_left_ev_angstrom": 0.045, "structure_from_learned_potential": {"lattice_angstrom": [[11.72, 0.0, 0.0], [0.0, 11.72, 0.0], [0.0, 0.0, 11.72]], "sites_fractional": [["B", 0.1181, 0.0345, 0.7259], ["O", 0.8452, 0.5391, 0.3549], ["O", 0.3601, 0.4757, 0.8954], ["O", 0.5838, 0.9135, 0.0213], ["B", 0.5704, 0.6071, 0.4879], ["O", 0.3736, 0.9863, 0.7418], ["O", 0.5059, 0.5874, 0.582], ["B", 0.522, 0.616, 0.0711], ["O", 0.1028, 0.6733, 0.904], ["Y", 0.6482, 0.0454, 0.1409], ["B", 0.8014, 0.7776, 0.4561], ["O", 0.9563, 0.2044, 0.4793], ["O", 0.1977, 0.0095, 0.3601], ["B", 0.4757, 0.0588, 0.4866], ["O", 0.521, 0.1662, 0.5105], ["B", 0.7294, 0.5425, 0.3613], ["O", 0.0326, 0.0645, 0.6485], ["O", 0.0908, 0.5823, 0.3048], ["O", 0.3436, 0.8657, 0.3874], ["O", 0.0251, 0.9555, 0.0427], ["O", 0.7316, 0.7951, 0.3654], ["B", 0.1151, 0.462, 0.6956], ["O", 0.1796, 0.1843, 0.007], ["Y", 0.332, 0.5203, 0.5376], ["O", 0.0997, 0.1914, 0.3382], ["B", 0.9142, 0.9363, 0.0168], ["O", 0.6308, 0.5676, 0.0393], ["O", 0.4833, 0.5522, 0.1737], ["B", 0.6934, 0.8905, 0.312], ["O", 0.2347, 0.6916, 0.2074], ["B", 0.7928, 0.3461, 0.8953], ["B", 0.9838, 0.7666, 0.5475], ["O", 0.5603, 0.0423, 0.8079], ["B", 0.7467, 0.2083, 0.3398], ["B", 0.8181, 0.7386, 0.6534], ["O", 0.3709, 0.2706, 0.0098], ["B", 0.2764, 0.2333, 0.9356], ["B", 0.7221, 0.6396, 0.0286], ["O", 0.3267, 0.4059, 0.7052], ["O", 0.1793, 0.5096, 0.7944], ["B", 0.309, 0.9757, 0.3878], ["B", 0.9697, 0.9879, 0.592], ["B", 0.0328, 0.2602, 0.4103], ["O", 0.3007, 0.6648, 0.8498], ["O", 0.9216, 0.353, 0.1246], ["B", 0.0812, 0.6227, 0.007], ["O", 0.3175, 0.1311, 0.1477], ["B", 0.2089, 0.1325, 0.105], ["O", 0.2118, 0.1044, 0.7204], ["B", 0.8553, 0.2729, 0.1686], ["O", 0.3783, 0.0648, 0.4189], ["O", 0.8786, 0.9143, 0.9114], ["O", 0.2265, 0.3239, 0.8703], ["O", 0.8297, 0.2684, 0.2845], ["Y", 0.9962, 0.8075, 0.8035], ["O", 0.671, 0.5491, 0.4637], ["B", 0.1439, 0.0928, 0.3038], ["O", 0.5302, 0.8554, 0.7467], ["B", 0.8707, 0.9542, 0.2174], ["O", 0.6675, 0.538, 0.2623], ["O", 0.5183, 0.964, 0.5303], ["O", 0.1447, 0.704, 0.7194], ["B", 0.576, 0.4886, 0.2089], ["O", 0.5777, 0.3704, 0.1995], ["B", 0.0679, 0.9553, 0.1551], ["O", 0.1086, 0.9471, 0.7973], ["B", 0.4137, 0.3326, 0.6726], ["B", 0.3693, 0.5902, 0.91], ["O", 0.0434, 0.3719, 0.4096], ["O", 0.0973, 0.7239, 0.5235], ["O", 0.7799, 0.976, 0.2899], ["O", 0.8009, 0.7797, 0.7573], ["O", 0.0623, 0.6999, 0.0984], ["O", 0.7183, 0.0919, 0.9564], ["O", 0.5285, 0.6946, 0.4202], ["O", 0.4411, 0.6365, 0.9857], ["O", 0.7491, 0.7644, 0.561], ["O", 0.4835, 0.276, 0.7356], ["O", 0.6898, 0.7516, 0.9867], ["O", 0.9809, 0.9571, 0.2446], ["O", 0.9172, 0.7683, 0.4439], ["Y", 0.4251, 0.7387, 0.277], ["B", 0.4876, 0.9634, 0.765], ["O", 0.682, 0.327, 0.9057], ["Y", 0.4597, 0.7995, 0.5767], ["B", 0.4018, 0.1874, 0.0862], ["B", 0.4794, 0.2674, 0.478], ["O", 0.8818, 0.0202, 0.523], ["O", 0.4188, 0.3383, 0.5502], ["O", 0.8065, 0.1822, 0.1069], ["Y", 0.6912, 0.9098, 0.8573], ["Y", 0.5422, 0.2118, 0.8938], ["O", 0.3371, 0.1384, 0.8736], ["O", 0.8599, 0.4347, 0.8781], ["O", 0.1467, 0.5056, 0.5917], ["O", 0.2932, 0.703, 0.5827], ["O", 0.2923, 0.5837, 0.3626], ["O", 0.8333, 0.9373, 0.1063], ["O", 0.8278, 0.6217, 0.0636], ["O", 0.0664, 0.5117, 0.0259], ["O", 0.037, 0.387, 0.7208], ["B", 0.1476, 0.757, 0.1579], ["B", 0.8709, 0.1289, 0.4811], ["O", 0.1298, 0.075, 0.1782], ["O", 0.1523, 0.8692, 0.1738], ["Y", 0.0241, 0.3594, 0.9076], ["O", 0.4943, 0.3178, 0.3723], ["B", 0.3074, 0.0761, 0.7802], ["O", 0.6381, 0.1979, 0.2896], ["B", 0.1905, 0.6384, 0.815], ["B", 0.6, 0.8031, 0.046], ["B", 0.282, 0.4235, 0.8224], ["B", 0.5676, 0.2946, 0.2853], ["O", 0.924, 0.6844, 0.6291], ["O", 0.764, 0.1561, 0.4399], ["O", 0.8648, 0.2359, 0.9164], ["O", 0.5113, 0.1556, 0.0898], ["O", 0.9873, 0.8729, 0.6117], ["B", 0.1809, 0.7101, 0.6076], ["O", 0.5909, 0.9089, 0.2683], ["Y", 0.9385, 0.5329, 0.1753], ["O", 0.5392, 0.7377, 0.1205], ["B", 0.2029, 0.6124, 0.2959], ["B", 0.7973, 0.17, 0.9862], ["Y", 0.0043, 0.5385, 0.4673]]}, "structure_after_r2scan": {"lattice_angstrom": [[11.31, 0.186, 0.115], [0.186, 11.029, 0.399], [0.115, 0.399, 12.598]], "sites_fractional": [["B", 0.0941, 0.0491, 0.7487], ["O", 0.8371, 0.5577, 0.3459], ["O", 0.3995, 0.4557, 0.8331], ["O", 0.5684, 0.9147, 0.0283], ["B", 0.5529, 0.575, 0.4894], ["O", 0.3628, 0.9931, 0.7568], ["O", 0.515, 0.5841, 0.5923], ["B", 0.4972, 0.5889, 0.0767], ["O", 0.1045, 0.6224, 0.8889], ["Y", 0.6471, 0.0404, 0.1352], ["B", 0.7728, 0.7807, 0.4975], ["O", 0.9914, 0.2077, 0.4539], ["O", 0.1975, 0.0156, 0.3383], ["B", 0.4677, 0.0346, 0.4809], ["O", 0.5259, 0.14, 0.4992], ["B", 0.719, 0.5656, 0.3595], ["O", 0.0101, 0.0884, 0.6729], ["O", 0.0597, 0.637, 0.272], ["O", 0.348, 0.8567, 0.3451], ["O", 0.0234, 0.957, 0.0494], ["O", 0.6952, 0.8015, 0.416], ["B", 0.1051, 0.4703, 0.6874], ["O", 0.1739, 0.202, 0.0007], ["Y", 0.3195, 0.5217, 0.5299], ["O", 0.1185, 0.2209, 0.3038], ["B", 0.9136, 0.9197, 0.0326], ["O", 0.6322, 0.5515, 0.0852], ["O", 0.4716, 0.5315, 0.1814], ["B", 0.692, 0.8727, 0.3224], ["O", 0.2547, 0.677, 0.2102], ["B", 0.7853, 0.3818, 0.9023], ["B", 0.9676, 0.7763, 0.5799], ["O", 0.5512, 0.051, 0.8219], ["B", 0.7728, 0.1941, 0.3201], ["B", 0.8017, 0.7398, 0.683], ["O", 0.3705, 0.2882, 0.9953], ["B", 0.2735, 0.2486, 0.9298], ["B", 0.7232, 0.6326, 0.0582], ["O", 0.3258, 0.3671, 0.6806], ["O", 0.2124, 0.5204, 0.7459], ["B", 0.3114, 0.9685, 0.3632], ["B", 0.955, 0.0106, 0.615], ["B", 0.0409, 0.2796, 0.3712], ["O", 0.3129, 0.6504, 0.8562], ["O", 0.9445, 0.3334, 0.1076], ["B", 0.1189, 0.6159, 0.0009], ["O", 0.3155, 0.1482, 0.1367], ["B", 0.2044, 0.1485, 0.0962], ["O", 0.1905, 0.1212, 0.7474], ["B", 0.8792, 0.2443, 0.1478], ["O", 0.3796, 0.0533, 0.407], ["O", 0.8757, 0.8884, 0.939], ["O", 0.2245, 0.3439, 0.8612], ["O", 0.869, 0.2191, 0.2571], ["Y", 0.9861, 0.7933, 0.8172], ["O", 0.6698, 0.5515, 0.4613], ["B", 0.1489, 0.1069, 0.2799], ["O", 0.5262, 0.8523, 0.78], ["B", 0.8747, 0.9327, 0.2209], ["O", 0.6425, 0.5914, 0.2738], ["O", 0.4936, 0.9287, 0.5342], ["O", 0.156, 0.7274, 0.729], ["B", 0.5968, 0.5075, 0.2021], ["O", 0.6376, 0.3849, 0.2228], ["B", 0.0743, 0.953, 0.1513], ["O", 0.0811, 0.9525, 0.8153], ["B", 0.433, 0.3149, 0.6478], ["B", 0.3881, 0.5552, 0.8936], ["O", 0.022, 0.4001, 0.3566], ["O", 0.087, 0.7402, 0.5494], ["O", 0.788, 0.9492, 0.2979], ["O", 0.7844, 0.7833, 0.7778], ["O", 0.153, 0.7201, 0.0429], ["O", 0.7165, 0.1004, 0.9506], ["O", 0.4639, 0.5932, 0.4164], ["O", 0.4473, 0.555, 0.9848], ["O", 0.7227, 0.7631, 0.5989], ["O", 0.5176, 0.2692, 0.7069], ["O", 0.6758, 0.7379, 0.0002], ["O", 0.989, 0.9427, 0.2389], ["O", 0.8938, 0.7739, 0.4838], ["Y", 0.4514, 0.7192, 0.276], ["B", 0.4788, 0.9687, 0.7866], ["O", 0.6703, 0.3648, 0.8996], ["Y", 0.4758, 0.7736, 0.6338], ["B", 0.4044, 0.2071, 0.0775], ["B", 0.4935, 0.2543, 0.4644], ["O", 0.8773, 0.0517, 0.5389], ["O", 0.4368, 0.3315, 0.5331], ["O", 0.8142, 0.1683, 0.0896], ["Y", 0.6881, 0.9145, 0.878], ["Y", 0.5354, 0.2424, 0.8765], ["O", 0.3358, 0.1518, 0.8733], ["O", 0.8534, 0.4766, 0.9044], ["O", 0.1207, 0.4911, 0.5803], ["O", 0.2934, 0.7101, 0.5878], ["O", 0.214, 0.5792, 0.3864], ["O", 0.8313, 0.9157, 0.1203], ["O", 0.8305, 0.6202, 0.0948], ["O", 0.0842, 0.5146, 0.0545], ["O", 0.0254, 0.4193, 0.7483], ["B", 0.1901, 0.7575, 0.1375], ["B", 0.8872, 0.1548, 0.4744], ["O", 0.1234, 0.0878, 0.1669], ["O", 0.1729, 0.8717, 0.1648], ["Y", 0.025, 0.3848, 0.9239], ["O", 0.5121, 0.3078, 0.3636], ["B", 0.2949, 0.0881, 0.793], ["O", 0.6602, 0.1812, 0.2785], ["B", 0.2037, 0.6324, 0.8063], ["B", 0.573, 0.7933, 0.0423], ["B", 0.2954, 0.4159, 0.7835], ["B", 0.596, 0.2935, 0.287], ["O", 0.9139, 0.6887, 0.6609], ["O", 0.7821, 0.1916, 0.426], ["O", 0.8596, 0.2603, 0.9154], ["O", 0.5188, 0.1788, 0.0895], ["O", 0.9685, 0.8873, 0.6364], ["B", 0.1802, 0.7285, 0.6204], ["O", 0.6013, 0.8744, 0.2557], ["Y", 0.9489, 0.506, 0.1932], ["O", 0.4877, 0.724, 0.0901], ["B", 0.1787, 0.6293, 0.2909], ["B", 0.7985, 0.1773, 0.9779], ["Y", 0.0121, 0.5714, 0.4428]]}, "run_times": ["r²SCAN and HSE06 on the channel's crystal in our DFT code (8 atoms): 8 s on 16 vCPUs (Intel Xeon).", "melt, quench and vibrations of the glass with PET-MAD, 6 runs (125 atoms): 1,165 to 4,901 s each on 4 vCPUs (AMD EPYC, Intel Xeon).", "r²SCAN relaxation of the glass in our DFT code, 6 runs (125 atoms): 415 to 744 s each on 16 vCPUs (AMD EPYC, Intel Xeon).", "levels of the glass in our DFT code, once with HSE06 and twice with dielectric-dependent PBE0, 6 runs (125 atoms): 225 to 675 s each on 16 vCPUs (AMD EPYC, Intel Xeon).", "melt and quench of the insulator on the channel with PET-MAD, 10 runs (295 atoms): 1,354 to 3,001 s each on 16 vCPUs (AMD EPYC, Intel Xeon).", "r²SCAN relaxation of the stack in our DFT code, 10 runs (391 atoms): 212 to 540 s each on 16 vCPUs (Intel Xeon)."]}